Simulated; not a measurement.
{"formula": "ScAl3", "space_group": "Pm-3m", "property": "thermal expansion", "method": {"name": "the quasi-harmonic approximation to first order (Grüneisen's relation), by finite displacements in r²SCAN", "program": "The DFT code for the forces and stresses, with our own scripts for the phonons and their sums", "known_error": "In our test of r²SCAN on 24 metals, mostly elements, the mean coefficient near 300 K was typically 10% from the measured one, and nine in ten were within 27%."}, "notes": ["The phonons are frozen waves at 5 special wavevectors, in supercells of up to 16 atoms, with the crystal pulled and pushed by up to 0.8%.", "The modes and the stiffness are kept as at 0 K, so above 300 K a real crystal's coefficient usually rises further than these do.", "The full quasi-harmonic approximation, which lets the crystal soften as it swells, is no surer than the first order. Here the full approximation takes each frequency as a straight line in the strain. In our test on seven cubic crystals, a fifth to a third of its rise over the first-order value came from that simplification.", "The listed modes are at the volume of 0 K, and their Grüneisen parameters are for pressure from all sides. A single mode's is less sure than a group's, above all at a low frequency.", "Left out are defects, melting and other changes of phase, and any anharmonicity beyond the modes' shift with strain.", "In our test the first-order coefficient in plain r²SCAN was 14 to 32% too low for Li, Na, K, Mg and Al.", "A mean coefficient is over the directions, and at one temperature unless a range is named. The bulk moduli are Reuss's bound. Those at 0 and 300 K are the static lattice's at those temperatures' volumes, so they have only the softening that comes from swelling. The modes are grouped by frequency, and their Grüneisen parameters are weighted by heat capacity. Those, the thermal pressures and any compliances are at the volume of 0 K with zero-point motion, and the mean coefficient is the thermal pressure over three times the modulus there.", "Wavevectors q are in the reciprocal axes of the conventional cell."], "caution": "The crystal's structure or ground state is in some doubt; see the notes after the results.", "values": {"mean_linear_expansion_at_300_K_1e-6_per_K": 12.3, "mean_linear_expansion_by_temperature_1e-6_per_K": {"100 K": 5.5, "200 K": 10.6, "300 K": 12.3, "400 K": 13.0, "500 K": 13.3, "700 K": 13.7, "1000 K": 13.9, "1300 K": 14.1}, "mean_linear_expansion_from_300_to_1000_K_1e-6_per_K": 13.5, "fully_quasi_harmonic_expansion_at_300_K_1e-6_per_K": 12.9, "electrons_part_of_expansion_1e-6_per_K": 0.1, "mean_gruneisen_parameter_at_300_K": 1.56, "mean_frequency_by_third_of_the_modes_cm-1": {"lowest": 177, "middle": 250, "highest": 312}, "gruneisen_parameter_by_third_of_the_modes": {"lowest": 1.5, "middle": 1.6, "highest": 1.6}, "part_of_mean_expansion_by_third_of_the_modes_1e-6_per_K": {"lowest": 4.2, "middle": 4.1, "highest": 3.9}, "thermal_pressure_at_300_K_MPa_per_K": 3.4, "zero_point_swelling_percent_of_volume": 0.73, "volume_at_300_K_Å3_per_atom": 17.29, "density_at_300_K_g_per_cm3": 3.02, "static_bulk_modulus_GPa": 94, "bulk_modulus_at_0_K_GPa": 92, "bulk_modulus_at_300_K_GPa": 89, "heat_capacity_at_constant_pressure_at_300_K_J_per_K_mol_atoms": 22.7, "specific_heat_at_300_K_J_per_g_K": 0.722, "electrons_part_of_heat_capacity_J_per_K_mol_atoms": 0.2, "calculated_wavevectors": [{"at": "q = (1/4, 0, 0)", "percent_of_zone": 12.5, "modes_as_cm-1_and_gruneisen_parameter": [[100, 1.7], [100, 1.7], [149, 1.5], [236, 1.65], [236, 1.65], [238, 1.77], [271, 1.61], [271, 1.61], [276, 1.4], [325, 1.56], [334, 1.56], [334, 1.56]]}, {"at": "q = (1/4, 1/4, 0)", "percent_of_zone": 25.0, "modes_as_cm-1_and_gruneisen_parameter": [[122, 1.1], [139, 1.7], [208, 1.67], [214, 1.64], [236, 1.63], [243, 1.7], [263, 1.33], [264, 1.55], [288, 1.67], [315, 1.64], [325, 1.57], [330, 1.53]]}, {"at": "q = (1/2, 1/4, 0)", "percent_of_zone": 25.0, "modes_as_cm-1_and_gruneisen_parameter": [[175, 1.46], [185, 1.3], [202, 1.64], [207, 1.59], [212, 1.62], [256, 1.92], [261, 1.26], [275, 1.72], [290, 1.62], [301, 1.54], [306, 1.59], [320, 1.54]]}, {"at": "q = (1/2, 1/4, 1/4)", "percent_of_zone": 25.0, "modes_as_cm-1_and_gruneisen_parameter": [[176, 1.54], [188, 1.57], [194, 1.38], [194, 1.76], [201, 1.45], [256, 1.2], [258, 1.49], [266, 1.41], [274, 2.08], [310, 1.63], [319, 1.66], [338, 1.63]]}, {"at": "q = (1/2, 1/2, 1/4)", "percent_of_zone": 12.5, "modes_as_cm-1_and_gruneisen_parameter": [[165, 1.5], [187, 1.45], [187, 1.45], [188, 1.75], [210, 1.51], [240, 1.09], [253, 1.24], [253, 1.24], [266, 2.42], [333, 1.67], [334, 1.64], [334, 1.64]]}]}, "measured": ["The measured bulk modulus is 91.5 GPa, with slightly more than 25% scandium, at 298 K, on a polycrystal (quoted by Gupta et al., Materials, 2021).", "The measured mean linear thermal expansion is 16 × 10⁻⁶/K, from 298 to 1,173 K, by dilatometry, on a polycrystal (Harada and Dunand, Scripta Materialia, 2003).", "Measured: bulk modulus 91.5 GPa (L12 ordered cubic, 298 K).", "Measured: density 3.032 g/cm³ (X-ray density)."], "structure": {"cell": {"a": 4.086}, "sites": [["Sc", "1a", 0, 0, 0], ["Al", "3c", 0, 0.5, 0.5]], "relaxed_in": "r²SCAN", "starting_structure": "a calculated one from the Materials Project"}, "ground_state": {"method": "r²SCAN", "program": "dft", "energy_above_hull_meV_per_atom": 0, "magnetic_order": "none"}, "notes_on_the_results": {"notes": ["As a check, a set that samples the zone more coarsely (2 special wavevectors, in supercells of up to 16 atoms) gives a mean coefficient of 12.2 × 10⁻⁶/K and a mean Grüneisen parameter of 1.56. Both sets were chosen by the learned potentials PET-OMAD and PET-MAD, which give 15.4 and 17.5 × 10⁻⁶/K for the mean coefficient, on structures that the potentials relaxed and DFT didn't.", "In the coarser set of wavevectors, the Grüneisen parameters of the groups of modes differ by up to 0.06, and their mean frequencies by up to 1%.", "No mode at these wavevectors has a negative Grüneisen parameter.", "In DFT the crystal has no imaginary mode at the wavevectors that were calculated for these numbers, near the volume that zero-point motion gives it. The electrons are smeared by 0.25 eV, which can hide an instability that comes from states near the Fermi level. The crystal is stable throughout the zone in the learned potentials PET-OMAD, PET-MAD and PET-OMat, on structures that the potentials relaxed and DFT didn't.", "A separate calculation of its harmonic spectrum, by frozen waves, found no imaginary mode at its own wavevectors.", "The remaining notes are on the crystal's structure and ground state.", "Learned potentials relaxed some other structures of this formula and put them higher, and DFT didn't calculate them, so one may still be lower."]}, "run_times": {"this_property": ["The learned potential PET-OMAD, relaxation, and quasi-harmonic phonons in supercells (4-atom unit cell): 32 s on 4 vCPUs (Intel Xeon).", "The learned potential PET-MAD, relaxation, and quasi-harmonic phonons in supercells (4-atom unit cell): 46 s on 4 vCPUs (Intel Xeon).", "The learned potential PET-OMat, relaxation, and quasi-harmonic phonons in supercells (4-atom unit cell): 32 s on 4 vCPUs (Intel Xeon).", "r²SCAN single point, 6 runs (4 atoms, 2,048 k-points): 4 to 8 s each on 4 vCPUs (AMD EPYC), summing to 37 s.", "r²SCAN single point, 22 runs (16 atoms): from 9 s (96 k-points) to 19 s (112 k-points) on 16 vCPUs (AMD EPYC), summing to 4.9 min.", "Together these used 88 vCPU-minutes."]}}